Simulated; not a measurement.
{"formula": "LuBiO4", "space_group": "C2/c", "property": "shifts of the vibrations at Γ with pressure", "method": {"name": "harmonic modes at Γ, from force constants by perturbation theory in r²SCAN, in cells with 2% less and more volume, with the shape and atoms relaxed", "program": "The DFT code, with our own scripts for the modes and their slopes", "known_error": "In our tests on 14 insulators without moments, half of 62 measured slopes, all under 10 cm⁻¹ per GPa, were met within 0.4, and nine in ten within 1.1."}, "notes": ["A Grüneisen parameter is −d ln ν/d ln V, and a slope is that times the frequency over the bulk modulus, both at zero pressure and 0 K.", "In our tests, two codes' Grüneisen parameters differed by up to 0.15 for lines above 170 cm⁻¹, and mostly by up to 0.4 for those from 90 to 150, and none under 90 was compared. For a line near 90 cm⁻¹ that pressure softens fast, they were −5.9 and −4.4.", "Polar modes are taken at their transverse frequencies.", "The cell's angles change too, so the axes' changes needn't add up to the volume's.", "The vibrations are calculated without spin–orbit coupling, which can shift them with such heavy atoms."], "values": {"highest_mode_slope_cm-1_per_GPa": 5.3, "highest_mode_gruneisen_parameter": 1.2, "least_gruneisen_parameter_of_modes_from_50_cm-1": -2.0, "modes": [{"frequency_cm-1": 84, "symmetry": "Ag", "allowed_in": "Raman", "gruneisen_parameter": 2.4, "slope_cm-1_per_GPa": 1.4, "kinetic_energy_and_motion": "Bi 51%, Lu 39%"}, {"frequency_cm-1": 98, "symmetry": "Bg", "allowed_in": "Raman", "gruneisen_parameter": 1.9, "slope_cm-1_per_GPa": 1.3, "kinetic_energy_and_motion": "Bi 59%, Lu 38%"}, {"frequency_cm-1": 103, "symmetry": "Au", "allowed_in": "infrared", "gruneisen_parameter": 0.0, "slope_cm-1_per_GPa": 0.0, "kinetic_energy_and_motion": "Bi 45%, Lu 44%"}, {"frequency_cm-1": 113, "symmetry": "Bg", "allowed_in": "Raman", "gruneisen_parameter": 1.3, "slope_cm-1_per_GPa": 1.0, "kinetic_energy_and_motion": "Lu 71%, Bi 27%"}, {"frequency_cm-1": 119, "symmetry": "Bu", "allowed_in": "infrared", "gruneisen_parameter": -2.0, "slope_cm-1_per_GPa": -1.6, "kinetic_energy_and_motion": "O 51%, Bi 34%, Lu 16%"}, {"frequency_cm-1": 133, "symmetry": "Bu", "allowed_in": "infrared", "gruneisen_parameter": 0.7, "slope_cm-1_per_GPa": 0.6, "kinetic_energy_and_motion": "O 75%, Lu 22%"}, {"frequency_cm-1": 148, "symmetry": "Bg", "allowed_in": "Raman", "gruneisen_parameter": 1.3, "slope_cm-1_per_GPa": 1.3, "kinetic_energy_and_motion": "Lu 67%, Bi 29%"}, {"frequency_cm-1": 165, "symmetry": "Bu", "allowed_in": "infrared", "gruneisen_parameter": 1.5, "slope_cm-1_per_GPa": 1.7, "kinetic_energy_and_motion": "Lu 54%, Bi 28%, O 17%"}, {"frequency_cm-1": 170, "symmetry": "Ag", "allowed_in": "Raman", "gruneisen_parameter": 1.56, "slope_cm-1_per_GPa": 1.8, "kinetic_energy_and_motion": "Lu 59%, Bi 32%"}, {"frequency_cm-1": 182, "symmetry": "Bg", "allowed_in": "Raman", "gruneisen_parameter": 0.7, "slope_cm-1_per_GPa": 0.9, "kinetic_energy_and_motion": "Bi 74%, Lu 21%"}, {"frequency_cm-1": 195, "symmetry": "Bu", "allowed_in": "infrared", "gruneisen_parameter": 0.78, "slope_cm-1_per_GPa": 1.0, "kinetic_energy_and_motion": "O 51%, Lu 25%, Bi 25%"}, {"frequency_cm-1": 199, "symmetry": "Ag", "allowed_in": "Raman", "gruneisen_parameter": 1.99, "slope_cm-1_per_GPa": 2.7, "kinetic_energy_and_motion": "O 96%"}, {"frequency_cm-1": 212, "symmetry": "Au", "allowed_in": "infrared", "gruneisen_parameter": 0.0, "slope_cm-1_per_GPa": 0.0, "kinetic_energy_and_motion": "O 87%"}, {"frequency_cm-1": 250, "symmetry": "Au", "allowed_in": "infrared", "gruneisen_parameter": 1.0, "slope_cm-1_per_GPa": 1.7, "kinetic_energy_and_motion": "O 98%; stretches Bi–O"}, {"frequency_cm-1": 298, "symmetry": "Ag", "allowed_in": "Raman", "gruneisen_parameter": 0.82, "slope_cm-1_per_GPa": 1.7, "kinetic_energy_and_motion": "O 90%"}, {"frequency_cm-1": 299, "symmetry": "Bg", "allowed_in": "Raman", "gruneisen_parameter": 1.6, "slope_cm-1_per_GPa": 3.3, "kinetic_energy_and_motion": "O 95%"}, {"frequency_cm-1": 300, "symmetry": "Ag", "allowed_in": "Raman", "gruneisen_parameter": 0.93, "slope_cm-1_per_GPa": 1.9, "kinetic_energy_and_motion": "O 100%"}, {"frequency_cm-1": 358, "symmetry": "Bg", "allowed_in": "Raman", "gruneisen_parameter": 1.9, "slope_cm-1_per_GPa": 4.7, "kinetic_energy_and_motion": "O 99%"}, {"frequency_cm-1": 361, "symmetry": "Bu", "allowed_in": "infrared", "gruneisen_parameter": 1.47, "slope_cm-1_per_GPa": 3.6, "kinetic_energy_and_motion": "O 95%"}, {"frequency_cm-1": 371, "symmetry": "Au", "allowed_in": "infrared", "gruneisen_parameter": 1.49, "slope_cm-1_per_GPa": 3.8, "kinetic_energy_and_motion": "O 93%"}, {"frequency_cm-1": 378, "symmetry": "Bu", "allowed_in": "infrared", "gruneisen_parameter": 1.35, "slope_cm-1_per_GPa": 3.5, "kinetic_energy_and_motion": "O 98%"}, {"frequency_cm-1": 388, "symmetry": "Bg", "allowed_in": "Raman", "gruneisen_parameter": 1.45, "slope_cm-1_per_GPa": 3.8, "kinetic_energy_and_motion": "O 98%; stretches Bi–O"}, {"frequency_cm-1": 448, "symmetry": "Bg", "allowed_in": "Raman", "gruneisen_parameter": 1.23, "slope_cm-1_per_GPa": 3.8, "kinetic_energy_and_motion": "O 100%"}, {"frequency_cm-1": 466, "symmetry": "Ag", "allowed_in": "Raman", "gruneisen_parameter": 1.06, "slope_cm-1_per_GPa": 3.4, "kinetic_energy_and_motion": "O 98%"}, {"frequency_cm-1": 489, "symmetry": "Bu", "allowed_in": "infrared", "gruneisen_parameter": 1.49, "slope_cm-1_per_GPa": 5.0, "kinetic_energy_and_motion": "O 91%; stretches Bi–O"}, {"frequency_cm-1": 534, "symmetry": "Au", "allowed_in": "infrared", "gruneisen_parameter": 1.08, "slope_cm-1_per_GPa": 4.0, "kinetic_energy_and_motion": "O 100%"}, {"frequency_cm-1": 562, "symmetry": "Ag", "allowed_in": "Raman", "gruneisen_parameter": 1.36, "slope_cm-1_per_GPa": 5.2, "kinetic_energy_and_motion": "O 98%; stretches Bi–O"}, {"frequency_cm-1": 575, "symmetry": "Bu", "allowed_in": "infrared", "gruneisen_parameter": 1.2, "slope_cm-1_per_GPa": 4.7, "kinetic_energy_and_motion": "O 94%; stretches Bi–O"}, {"frequency_cm-1": 581, "symmetry": "Au", "allowed_in": "infrared", "gruneisen_parameter": 1.24, "slope_cm-1_per_GPa": 4.9, "kinetic_energy_and_motion": "O 99%; stretches Bi–O"}, {"frequency_cm-1": 608, "symmetry": "Au", "allowed_in": "infrared", "gruneisen_parameter": 1.14, "slope_cm-1_per_GPa": 4.8, "kinetic_energy_and_motion": "O 99%; stretches Bi–O"}, {"frequency_cm-1": 616, "symmetry": "Bg", "allowed_in": "Raman", "gruneisen_parameter": 1.26, "slope_cm-1_per_GPa": 5.3, "kinetic_energy_and_motion": "O 98%; stretches Bi–O"}, {"frequency_cm-1": 636, "symmetry": "Ag", "allowed_in": "Raman", "gruneisen_parameter": 1.01, "slope_cm-1_per_GPa": 4.4, "kinetic_energy_and_motion": "O 98%; stretches Bi–O"}, {"frequency_cm-1": 642, "symmetry": "Bg", "allowed_in": "Raman", "gruneisen_parameter": 1.2, "slope_cm-1_per_GPa": 5.3, "kinetic_energy_and_motion": "O 97%; stretches Bi–O"}], "bulk_modulus_GPa": 146, "percent_change_of_axes_for_1_percent_of_volume": {"a": 0.19, "b": 0.43, "c": 0.23}}, "structure": {"cell": {"a": 7.169, "b": 10.979, "c": 5.201, "beta": 131.8}, "sites": [["Lu", "4e", 0, 0.134, 0.25], ["Bi", "4e", 0, 0.6065, 0.25], ["O", "8f", 0.1824, 0.2807, 0.672], ["O", "8f", 0.248, 0.0279, 0.761]], "relaxed_in": "r²SCAN", "starting_structure": "a calculated one from the Open Quantum Materials Database"}, "ground_state": {"method": "r²SCAN", "program": "dft", "energy_above_hull_meV_per_atom": 0, "magnetic_order": "none"}, "notes_on_the_results": {"notes": ["A separate calculation of its harmonic spectrum, by frozen waves, found no imaginary mode at its own wavevectors.", "The remaining notes are on the crystal's structure and ground state.", "At its size, the gap in r²SCAN is typically 20 to 40% too narrow, by our tests, and can be under half the real one."]}, "run_times": {"this_property": ["r²SCAN relaxation in a fixed cell, 9 runs (12 atoms, 245 k-points): from 7 s (2 steps) to 18 s (5 steps) on 16 vCPUs (AMD EPYC), summing to 2.2 min.", "r²SCAN DFPT Γ-point phonons with their ground state, 3 runs (12 atoms, 144 k-points): 21 to 79 s each on 16 vCPUs, summing to 2.8 min.", "Together these used 80 vCPU-minutes."]}}